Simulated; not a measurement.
{"formula": "SrCaZnAsP", "space_group": "Cmc2_1", "property": "lattice thermal conductivity", "of": {"temperature_K": 600}, "method": {"name": "the phonons' Boltzmann equation with three-phonon, four-phonon and isotope scattering, and wave-like tunnelling between branches, on forces from r²SCAN", "program": "The DFT code, phono3py 4.13 and FourPhonon 1.3, with our own scripts for the force constants", "known_error": "In our test of r²SCAN near 300 K on 7 crystals with such strongly damped phonons, it was typically a factor of 1.4 from the measured value, and mostly too low."}, "notes": ["The crystal is taken as perfectly ordered, and any mixing of its elements on one kind of site, as in a solid solution, would usually lower the conductivity, and greatly if their masses differ widely.", "The conductivity is a mean over directions, for the perfect lattice as it is at 0 K, whether or not that survives to this temperature.", "The force constants were fitted to the forces in 142 randomly displaced supercells, with Born charges found by perturbation theory with r²SCAN.", "The strongest bonds set the cubic forces' share, which says little of a loosely held atom.", "The carriers' medians are weighted by the heat that each mode carries, and that of the free path needn't be the product of the other two. These medians follow whichever modes still carry the heat, so more scattering can raise them.", "Branches are counted from the lowest at each wavevector.", "The phonons' mesh has 810 wavevectors, and a listed mode's share of the heat is that of all its equivalent wavevectors together. The modes nearest Γ also stand for the longer waves that the mesh misses, so their shares, and those of the lowest frequencies, depend on the mesh.", "Tunnelling between branches is in the conductivity, and is left out of the shares of the heat and of the medians.", "Wavevectors q are in the reciprocal axes of the conventional cell. After ≡ comes the shortest equivalent one.", "The remaining notes are on the crystal's structure and ground state.", "The gap in r²SCAN is typically 20 to 30% too narrow, by our tests."], "caution": "Some of these results are doubtful; see the notes after them.", "structure": {"cell": {"a": 4.223, "b": 16.565, "c": 6.88}, "sites": [["Sr", "4a", 0, 0.1988, 0], ["Ca", "4a", 0, 0.0244, 0.2975], ["Zn", "4a", 0, 0.4095, 0.1443], ["As", "4a", 0, 0.1642, 0.5471], ["P", "4a", 0, 0.443, 0.5058]], "relaxed_in": "r²SCAN", "starting_structure": "a calculated one from the Open Quantum Materials Database"}, "values": {"conductivity_W_per_m_K": 1.4, "conductivity_by_axis_W_per_m_K": {"a": 1.9, "b": 0.99, "c": 1.2}, "isotopically_pure_conductivity_W_per_m_K": 1.4, "conductivity_in_100_nm_grains_W_per_m_K": 1.1, "conductivity_by_axis_within_one_100_nm_grain_W_per_m_K": {"a": 1.6, "b": 0.85, "c": 1.0}, "frequency_below_which_heat_is_carried_in_100_nm_grains_cm-1": {"50%": 55, "90%": 172}, "percent_of_heat_by_the_lowest_three_branches_in_100_nm_grains": 69, "lattice_thermal_diffusivity_mm2_per_s": 0.81, "isochoric_heat_capacity_MJ_per_m3_K": 1.7, "heat_carriers": {"median_free_path_nm": 15, "median_speed_km_per_s": 2.5, "median_lifetime_ps": 4.8, "percent_of_heat_capacity_that_carries_half_the_heat": 0.73}, "frequency_below_which_heat_is_carried_cm-1": {"50%": 50, "90%": 153}, "percent_of_heat_by_frequency_cm-1": {"0 to 25": 17, "25 to 50": 33, "50 to 75": 25, "75 to 100": 8, "100 to 125": 3, "125 to 150": 3, "150 to 175": 3, "175 to 200": 2, "200 to 225": 1, "over 225": 5}, "percent_of_heat_by_branch": {"1": 22, "2": 23, "3": 29, "4": 3, "5": 3, "6": 2, "7 to 30": 17}, "modes_that_carry_the_most_heat": [{"branch": 3, "at": "q = (1/15, 0, 0)", "equivalent_wavevectors": 2, "frequency_cm-1": 28, "speed_km_per_s": 5.3, "lifetime_ps": 23, "percent_of_heat": 3.9}, {"branch": 3, "at": "q = (1/15, 0, 1/9)", "equivalent_wavevectors": 4, "frequency_cm-1": 37, "speed_km_per_s": 4.8, "lifetime_ps": 13, "percent_of_heat": 3.2}, {"branch": 3, "at": "q = (0, 0, 1/9)", "equivalent_wavevectors": 2, "frequency_cm-1": 22, "speed_km_per_s": 3.9, "lifetime_ps": 32, "percent_of_heat": 2.9}, {"branch": 3, "at": "q = (1/15, 1/3, 1/9)", "equivalent_wavevectors": 8, "frequency_cm-1": 50, "speed_km_per_s": 4.8, "lifetime_ps": 5.4, "percent_of_heat": 2.6}, {"branch": 1, "at": "q = (1/15, 0, 0)", "equivalent_wavevectors": 2, "frequency_cm-1": 16, "speed_km_per_s": 3.0, "lifetime_ps": 40, "percent_of_heat": 2.2}, {"branch": 2, "at": "q = (0, 0, 1/9)", "equivalent_wavevectors": 2, "frequency_cm-1": 17, "speed_km_per_s": 3.1, "lifetime_ps": 38, "percent_of_heat": 2.2}, {"branch": 3, "at": "q = (0, 1/3, 1/9)", "equivalent_wavevectors": 4, "frequency_cm-1": 40, "speed_km_per_s": 4.5, "lifetime_ps": 8.5, "percent_of_heat": 2.1}, {"branch": 1, "at": "q = (1/15, 0, 1/9)", "equivalent_wavevectors": 4, "frequency_cm-1": 20, "speed_km_per_s": 2.5, "lifetime_ps": 28, "percent_of_heat": 1.9}], "heat_capacity_weighted_anharmonic_linewidth_percent_of_frequency": 4.7, "cubic_forces_at_classical_thermal_displacements_percent_of_harmonic": 25, "four_phonon_percent_of_heat_carrying_phonons_scattering": 14, "tunnelling_percent_of_conductivity": 17}, "ground_state": {"method": "r²SCAN", "program": "dft", "energy_above_hull_meV_per_atom": 0, "magnetic_order": "none"}, "notes_on_the_results": {"notes": ["The conductivity would be 15% higher without four-phonon scattering, and unchanged in the relaxation-time approximation.", "Our own correction for the longest sound waves, which phono3py's mesh samples poorly, gives 11% of the conductivity.", "The grains' walls are taken to scatter every phonon. The conductivity in grains includes 0.23 W/(m K) of tunnelling, which was calculated again with the walls' scattering added to the modes' widths. The values by axis within one grain include tunnelling.", "Tunnelling isn't calculated again for the mean values without four-phonon scattering and with one isotope of each element, but is held at 0.23 W/(m K).", "By the fitted force constants, the lowest optical mode at Γ is 82 cm⁻¹, moving the atoms mostly along c, with 59% of its kinetic energy on Sr and 33% on Zn; and the lowest mode of the waves that double the cell, at the zone-boundary point q = (1, 0, 0) ≡ (0, 1, 0), is 45 cm⁻¹, moving the atoms mostly along c, with 40% of its kinetic energy on Zn, 24% on As, 17% on Ca and 13% on P. A mode can be low because its atoms are heavy, so these shares needn't show which atom is held most loosely.", "At 600 K its phonons are strongly damped. Heat then also shifts their frequencies, which is left out, and can change the value by a third or more.", "A separate calculation of its harmonic spectrum, by frozen waves, found no imaginary mode at its own wavevectors."]}, "run_times": {"this_property": ["Drawing of randomly displaced supercells: 2 s on 4 vCPUs (AMD EPYC).", "r²SCAN single point, 90 runs: from 7 s (40 atoms, 2×2×2 k-mesh) to 29 s (50 atoms, 24 k-points) on 16 vCPUs (AMD EPYC), summing to 18 min.", "r²SCAN single point, 56 runs: from 15 s (30 atoms, 2×2×2 k-mesh) to 25 s (50 atoms, 4 k-points) on 4 vCPUs (AMD EPYC), summing to 18 min.", "r²SCAN DFPT permittivity and Born charges with their ground state (10 atoms, 135 k-points, further k-points of its own for the field's response): 53 s on 16 vCPUs (AMD EPYC).", "phono3py and FourPhonon, phonon Boltzmann transport with three-phonon scattering and randomly sampled four-phonon processes, after a fit of force constants to given forces (10 atoms, 810 three-phonon q-points): 3.6 min on 16 vCPUs (AMD EPYC).", "Together these used 7.2 vCPU-hours."]}}